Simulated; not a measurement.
{"reaction": "InBr3 + H2S → InBr2(SH) + HBr", "what": "Exchange of Br in indium tribromide with H2S, in the gas", "ligands": {"SH": "sulfanyl"}, "about": "Each species is calculated as one uncharged molecule in vacuum, in its lowest form found, whatever its form in a real solid, liquid or vapour. Molecules are chosen to fill series, and some have never been made.", "series": ["Exchange of Br in MBr3 with H2S, in the gas", "Exchange of X in InX3 with H2S, in the gas", "Exchange of Br in InBr3 with a co-reactant, in the gas"], "method": {"program": "The DFT code, in Gaussian basis sets, with all electrons and scalar relativity (X2C).", "structures": "Shapes, conformers and spins were searched with the learned potential OrbMol-v2. The lowest few of each spin were then relaxed in PBE0-D3(BJ), which also gave the harmonic vibrations. That used x2c-TZVPPall on C and H, and the energies' basis on other atoms.", "energies": "Single points on those structures, each with a search for lower electronic states, in x2c-TZVPPall (quadruple zeta from K on) with added diffuse functions, and with no counterpoise correction. Open shells are unrestricted, and so is a singlet where that lowers it. Each species has the spin that is lowest in ωB97M-V, which is the main method. ωB97M(2) is a double hybrid.", "CCSD(T)": "On restricted Hartree–Fock orbitals, in x2c-TZVPPall, plus MP2's change on going to x2c-QZVPPall with added diffuse functions. Hf to Hg instead have cc-pwCVTZ-PP and cc-pwCVQZ-PP, with core potentials. The valence is correlated, with any shells just under it, and the rest is frozen. It isn't extrapolated to a complete basis.", "thermal_terms": "An ideal gas at 1 bar, of rigid rotors with PBE0-D3(BJ)'s unscaled harmonic vibrations. The entropy of modes under about 100 cm⁻¹ is damped by Grimme's formula. Only one conformer counts, so entropies and free energies of floppy molecules are rough. All the methods share these terms, and the spin–orbit shift.", "charges_and_bond_orders": "Intrinsic charges and spin populations come from the DFT code's own form of intrinsic atomic orbitals, and bond orders are Wiberg–Mayer indices in similar orbitals.", "spin_orbit_coupling": "Its shift is that of self-consistent two-component PBE0, in a triple-zeta basis with spin–orbit core potentials on heavy atoms. A light degenerate radical has its first-order lowering instead, and a free F, Cl or Br atom has its hydride's shift plus that lowering (an atom's from the DFT code's built-in PBE atom)."}, "check_against_measurements": "This reaction counts as unchecked, as the check had too few cases like it. On 30 measured exchange enthalpies (nearly all the mean, per ligand, of replacing all of a centre's halides, methyls or hydrides with HF or water), ωB97M-V is off by a mean of 5 kJ/mol (11%), and passes the marks that were set beforehand.", "check_of_the_search": "Of 139 random reactions that were searched again, with 2.5 times the effort and other random starts, 0 of 263 species and 2 of 32 saddles came out over 4 kJ/mol lower. The largest fall in a barrier was 41 kJ/mol (13%). The reaction enthalpies moved by a mean of 0.1 kJ/mol (0.04%). That leaves out 1 whose repeat hadn't ended.", "products_less_reactants": {"enthalpy_at_298_K_kJ_per_mol": {"ωB97M-V": 36.9, "PBE0-D3(BJ)": 35.5, "r²SCAN-D4": 36.2, "ωB97M(2)": 38.3, "CCSD(T)": 36.1}, "agreement": "The 5 values agree on its sign. They span 3 kJ/mol, or 8% of ωB97M-V's.", "its_parts_kJ_per_mol": {"ωB97M-V electronic energy": 38.1, "spin–orbit shift": 0.4, "PBE0-D3(BJ) zero-point energy": -1.5, "heating to 298 K": -0.1}, "PBE0-D3(BJ)_entropy_at_298_K_J_per_mol_K": 8, "ωB97M-V_Gibbs_energy_at_1_bar_kJ_per_mol": {"298 K": 34, "500 K": 32, "700 K": 30}, "D3(BJ)_dispersion's_part_of_PBE0's_value_kJ_per_mol": -0.8}, "barrier": {"path": "One step, in the reactant's spin, in which one molecule of the co-reactant binds to the centre, and passes a hydrogen to the leaving ligand's donor atom. No other mechanism was searched, and one may be faster. Any complex of the two reactants isn't calculated here. Where a Lewis acid meets a base such as NH3 or H2O, the barrier from their complex can be higher by 100 kJ/mol or more.", "search": "It's the lowest found in 16 tries with the learned potential OrbMol-v2, refined in PBE0-D3(BJ). It was followed downhill to both sides in PBE0-D3(BJ) too. ", "check_against_measurements": "This kind of step is unchecked, as the check had no such case. A check on 9 measured activation energies (of β-hydride elimination from alkyls of B, Al and Ga, and of the decay of SiH4, Si2H6 and GeH4) missed its marks, as only 5 gave a saddle in PBE0. With ωB97M-V added for such saddles, 9 of the same cases give one, and ωB97M-V is off by a mean of 10 kJ/mol (6.3%), and most on Si2H6, whose saddle lies under its products. Its changes between like molecules are 83% off, and too few are clear for a verdict.", "notes": ["In enthalpy the saddle lies below the separate products, so parting those takes more than this barrier."], "from_the_separate_reactants_to_the_saddle_without_tunnelling": {"enthalpy_at_298_K_kJ_per_mol": {"ωB97M-V": 18.4, "PBE0-D3(BJ)": 4.5, "r²SCAN-D4": 2.2, "ωB97M(2)": 19.8, "CCSD(T)": 17.7}, "agreement": "The 5 values leave its sign open, as at least one is within 4 kJ/mol of zero. They span 18 kJ/mol, or 96% of ωB97M-V's.", "its_parts_kJ_per_mol": {"ωB97M-V electronic energy": 21.1, "spin–orbit shift": 0.6, "PBE0-D3(BJ) zero-point energy": 0.5, "heating to 298 K": -3.8}, "PBE0-D3(BJ)_entropy_at_298_K_J_per_mol_K": -143, "ωB97M-V_Gibbs_energy_at_1_bar_kJ_per_mol": {"298 K": 61, "500 K": 91, "700 K": 120}, "D3(BJ)_dispersion's_part_of_PBE0's_value_kJ_per_mol": -12.1}, "saddle_in_PBE0-D3(BJ)": {"imaginary_wavenumber_cm⁻¹": 82, "breaking": [{"bond": "S–H", "length_Å": 2.017, "order": 0.22}, {"bond": "In–Br", "length_Å": 2.882, "order": 0.34}], "forming": [{"bond": "Br–H", "length_Å": 1.521, "order": 0.72}, {"bond": "In–S", "length_Å": 2.451, "order": 0.77}], "moving_hydrogen's_intrinsic_charge_e": 0.17, "centre's_intrinsic_charge_e": 0.74, "atoms_Å": "In 0.000 0.000 0.000; Br 1.562 -1.097 -1.536; Br 0.758 2.780 -0.041; Br -0.096 -0.568 2.376; S -1.992 1.016 -1.002; H -0.616 2.432 -0.592; H -1.514 0.843 -2.246"}}, "rates": {"method": "Transition-state theory for this one path, with no tunnelling or recrossing, for a free precursor molecule in 100 Pa of the co-reactant. It's capped where the step or its reverse would outrun the collisions of hard spheres 5 Å across. Where the two bind by over about 90 kJ/mol, most of the precursor can be held as their complex, and reacts more slowly than this. It's the forward rate alone, in the high-pressure limit, so a small molecule at a reactor's pressure can be far slower, and a surface far faster. The rates aren't checked against measurements, and an error of 10 kJ/mol changes one 8-fold at 300 °C. The methods share their entropies, whose error can be tenfold too, and isn't in the spread.", "200 °C": {"log10_of_the_rate_per_s": {"ωB97M-V": 0.4, "PBE0-D3(BJ)": 1.9, "r²SCAN-D4": 2.2, "ωB97M(2)": 0.2, "CCSD(T)": 0.5}, "spread_across_methods_in_powers_of_ten": 1.9, "in_ωB97M-V": {"set_by": "the saddle", "ΔH_kJ_per_mol": 19, "log10_of_the_prefactor_of_exp(−ΔH/RT)_per_s": 2.5}}, "300 °C": {"log10_of_the_rate_per_s": {"ωB97M-V": 0.8, "PBE0-D3(BJ)": 2.1, "r²SCAN-D4": 2.3, "ωB97M(2)": 0.7, "CCSD(T)": 0.9}, "spread_across_methods_in_powers_of_ten": 1.6, "in_ωB97M-V": {"set_by": "the saddle", "ΔH_kJ_per_mol": 20, "log10_of_the_prefactor_of_exp(−ΔH/RT)_per_s": 2.6}}, "400 °C": {"log10_of_the_rate_per_s": {"ωB97M-V": 1.1, "PBE0-D3(BJ)": 2.2, "r²SCAN-D4": 2.4, "ωB97M(2)": 1.0, "CCSD(T)": 1.2}, "spread_across_methods_in_powers_of_ten": 1.4, "in_ωB97M-V": {"set_by": "the saddle", "ΔH_kJ_per_mol": 21, "log10_of_the_prefactor_of_exp(−ΔH/RT)_per_s": 2.7}}}, "species": [{"species": "InBr3", "name": "indium tribromide", "formula": "Br3In", "spin": "singlet", "starts_relaxed": {"by the learned potential": 16, "by DFT, until clearly higher": 3}, "in_PBE0-D3(BJ)": {"bonds_to_the_centre": [{"ligand": "Br", "count": 3, "distances_Å": {"In–Br": 2.436}, "bond_order": 0.98, "relaxed_force_constant_N_per_m": 194, "ligand's_intrinsic_charge_e": -0.27}], "angles_degrees": {"Br–In–Br": [120]}, "centre's_charge_e": {"intrinsic": 0.81, "Bader": 1.43}, "dipole_moment_D": 0.01, "highest_filled_level_eV": -8.71, "orbital_gap_eV": 5.73, "zero_point_energy_kJ_per_mol": 5.9, "entropy_at_298_K_J_per_mol_K": 365, "strongest_harmonic_infrared_bands_[cm⁻¹,km/mol]": [[285, 93]], "atoms_Å": "In 0.000 0.000 0.000; Br 0.646 -1.495 -1.812; Br -0.033 2.409 -0.359; Br -0.618 -0.919 2.170"}}, {"species": "H2S", "name": "hydrogen sulfide", "formula": "H2S", "smiles": "S", "spin": "singlet"}, {"species": "InBr2(SH)", "name": "dibromo(sulfanyl)indium", "formula": "HBr2InS", "spin": "singlet", "starts_relaxed": {"by the learned potential": 24, "by DFT, until clearly higher": 3}, "in_PBE0-D3(BJ)": {"bonds_to_the_centre": [{"ligand": "Br", "count": 2, "distances_Å": {"In–Br": 2.443}, "bond_order": 0.98, "relaxed_force_constant_N_per_m": 190, "ligand's_intrinsic_charge_e": -0.28}, {"ligand": "SH", "count": 1, "distances_Å": {"In–S": 2.362}, "bond_order": 1.03, "relaxed_force_constant_N_per_m": 198, "ligand's_intrinsic_charge_e": -0.2}], "angles_degrees": {"Br–In–Br": [118], "Br–In–S": [121]}, "centre's_charge_e": {"intrinsic": 0.78, "Bader": 1.37}, "dipole_moment_D": 1.24, "highest_filled_level_eV": -8.16, "orbital_gap_eV": 5.57, "zero_point_energy_kJ_per_mol": 28.3, "entropy_at_298_K_J_per_mol_K": 380, "strongest_harmonic_infrared_bands_[cm⁻¹,km/mol]": [[230, 8], [241, 10], [278, 46], [368, 37], [2700, 5]], "atoms_Å": "In 0.000 0.000 0.000; Br -0.998 -1.114 1.931; Br -1.139 1.959 -0.927; S 2.012 -0.790 -0.953; H 2.006 0.178 -1.887"}}, {"species": "HBr", "name": "hydrogen bromide", "formula": "HBr", "smiles": "Br", "spin": "singlet"}], "run_times": ["search over shapes, conformers and spins, with the learned potential OrbMol-v2, 4 runs (2 to 5 atoms): 10 to 20 s each on 4 vCPUs (AMD EPYC).", "PBE0-D3(BJ) relaxations and vibrations, in the DFT code, 4 runs (2 to 5 atoms): 6 to 458 s each on 4 vCPUs (AMD EPYC).", "single points in four functionals, with PBE0's charges and bond orders, in the DFT code, 4 runs (2 to 5 atoms): 10 to 115 s each on 4 vCPUs (AMD EPYC).", "PBE0 single points without and with spin–orbit coupling, in the DFT code, 5 runs (2 to 7 atoms): 3 to 22 s each on 4 vCPUs (AMD EPYC).", "CCSD(T) in a triple-zeta basis, and MP2 in a quadruple-zeta one, in the DFT code, 3 runs (4 to 7 atoms): 29 to 95 s each on 16 vCPUs (AMD EPYC).", "CCSD(T) in a triple-zeta basis, and MP2 in a quadruple-zeta one, in the DFT code, 2 runs (2 to 3 atoms): 3 to 7 s each on 4 vCPUs (AMD EPYC).", "search for the saddle point, with the learned potential OrbMol-v2 (7 atoms): 87 s on 4 vCPUs (AMD EPYC).", "PBE0-D3(BJ) saddle search and vibrations, in the DFT code (7 atoms): 503 s on 8 vCPUs (AMD EPYC).", "single points in four functionals, with PBE0's charges and bond orders, in the DFT code (7 atoms): 123 s on 8 vCPUs (AMD EPYC)."]}